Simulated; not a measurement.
{"formula": "Cd3P2", "space_group": "P4_2/nmc", "property": "relaxed structure and ground state", "method": {"name": "LDA", "program": "dft", "in_general": "The crystal is relaxed with density functional theory in a plane-wave PAW code, using LDA, the local density approximation, with spin. DFT starts from a learned potential's guess (PET-MAD or PET-OMat) where that lies near the starting structure, and from the starting structure too where the guess goes far. A few collinear magnetic orders are tried wherever a moment survives, and the relaxation keeps the starting symmetry unless such an order lowers it. All this is at 0 K, for perfectly ordered crystals, without zero-point energy, spin–orbit coupling, a Hubbard U or long-range dispersion forces.", "caveats": ["Its PAW files were made for PBE, and in tests two programs' LDA formation energies typically differed by 0.01 eV per atom, and by 0.02 in oxides.", "This is the tetragonal Cd₃P₂, of the Zn₃P₂ type. It has also been described as cubic."]}, "structure": {"origin_choice": 2, "cell": {"a": 8.601, "c": 12.087}, "sites": [["Cd", "8g", 0.25, 0.0348, 0.1317], ["Cd", "8g", 0.25, 0.5055, 0.397], ["Cd", "8g", 0.25, 0.533, 0.8536], ["P", "4c", 0.75, 0.25, 0.0058], ["P", "4d", 0.25, 0.25, 0.492], ["P", "8f", 0.0061, 0.9939, 0.25]], "relaxed_in": "LDA", "starting_structure": "a calculated one from the Materials Project", "before_relaxation": {"space_group": "P4_2/nmc", "origin_choice": 2, "cell": {"a": 8.803, "c": 12.35}, "sites": [["Cd", "8g", 0.25, 0.0389, 0.1323], ["Cd", "8g", 0.25, 0.5069, 0.4002], ["Cd", "8g", 0.25, 0.5353, 0.8505], ["P", "4c", 0.75, 0.25, 0.0078], ["P", "4d", 0.25, 0.25, 0.4909], ["P", "8f", 0.0075, 0.9925, 0.25]]}}, "values": {"volume_Å3_per_atom": 22.35, "density_g_per_cm3": 5.93, "formation_energy_eV_per_atom": -0.022, "band_gap_eV": 0.0, "magnetic_order": "none"}, "notes_on_the_results": {"notes": ["Relaxed Cd₃P₂: space group P4_2/nmc, 40 atoms in the primitive cell, 22.35 Å³ per atom, 5.93 g/cm³", "Neighbours: Cd1 has 4 P (1 at 2.51, 2 at 2.56 and 1 at 2.96 Å) and 3 Cd (1 at 3.22 and 2 at 3.25 Å) [CdP₄ tetrahedron, uneven bonds, angles 102 to 119°]. Cd2 has 4 P (2 at 2.48 and 2 at 2.75 Å) and 5 Cd (1 at 3.22, 2 at 3.25 and 2 at 3.32 Å) [CdP₄ tetrahedron, uneven bonds, angles 99 to 120°]. Cd3 has 4 P (1 at 2.52, 2 at 2.56 and 1 at 2.95 Å) [CdP₄ tetrahedron, uneven bonds, angles 100 to 119°]. P1 has 6 Cd (2 at 2.48, 2 at 2.52 and 2 at 2.96 Å). P2 has 6 Cd (2 at 2.48, 2 at 2.51 and 2 at 2.95 Å). P3 has 6 Cd (4 at 2.56 and 2 at 2.75 Å).", "Formation energy: −0.022 eV per atom, from hcp Cd (space group P6_3/mmc) and black P (space group Cmce; measured enthalpies usually start from red P or else from white P, which lies higher).", "Magnetism: no moments. No lower state came from starting with parallel spins.", "Band gap (LDA): none, or under 0.05 eV, as the valence and conduction bands touch or nearly do. They are at most 0.01 eV apart, and the search goes no further. The density of states at the Fermi level, averaged over about 0.1 eV, is under 0.02 per eV per atom."]}, "run_times": {"this_calculation": ["The learned potential PET-MAD, first guess at the structure, which DFT may not use (40 atoms): 13 s on 4 vCPUs (AMD EPYC).", "LDA single point, 2 runs (40 atoms): 44 s (36 k-points, light settings) and 64 s (18 k-points, spin-polarised) on 4 vCPUs (AMD EPYC).", "LDA single point, 3 runs (40 atoms): from 13 s to 17 s (both of those: 36 k-points, spin-polarised, light settings) on 16 vCPUs, summing to 45 s.", "LDA relaxation (40 atoms, 75 k-points, 5 steps): 22 s on 16 vCPUs (AMD EPYC).", "LDA single point with band energies, 2 runs (40 atoms, 64 k-points): 12 s (bands at 3 k-points) and 30 s (bands at 39 k-points) on 16 vCPUs (AMD EPYC).", "Together these used 37 vCPU-minutes."]}}